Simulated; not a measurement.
{"formula": "Cs6BrF5", "space_group": "C2/m", "property": "band gap", "method": {"name": "HSE06, without phonons or spin–orbit coupling, but for the values that name the coupling", "program": "dft"}, "notes": ["Coordinates of k are in the reciprocal axes of the conventional cell."], "structure": {"cell": {"a": 7.64, "b": 13.086, "c": 7.55, "beta": 110.1}, "sites": [["Cs", "4i", 0.2717, 0, 0.7216], ["Cs", "8j", 0.2188, 0.3133, 0.7405], ["Br", "2a", 0, 0, 0], ["F", "2d", 0, 0.5, 0.5], ["F", "4g", 0, 0.3287, 0], ["F", "4h", 0, 0.1571, 0.5]], "relaxed_in": "r²SCAN+rVV10", "starting_structure": "a calculated one from the Alexandria database"}, "values": {"band_gap_eV": 6.26, "gap_type": "direct", "valence_top_at": "Γ", "conduction_bottom_at": "Γ", "least_direct_gap_eV": 6.26, "band_gap_with_spin_orbit_eV": 6.18}, "ground_state": {"method": "r²SCAN+rVV10", "program": "dft", "energy_above_hull_meV_per_atom": 53, "band_gap_eV": 5.48, "magnetic_order": "none"}, "notes_on_the_results": {"notes": ["The valence bands are as high at the zone-boundary point k = (0, 1, 0), to within 0.01 eV.", "The gap with spin–orbit coupling is HSE06's, less the 0.08 eV that the coupling takes from the gap in r²SCAN on this structure."], "on_the_method": {"known_error": "In our tests on 19 halides to which it gave over 6 eV, HSE06 was 2 eV narrower than the measured gap on average."}}, "run_times": {"this_property": ["HSE06 single point with band energies (12 atoms, 20 k-points, bands at 4 k-points): 15 s on 16 vCPUs (Intel Xeon).", "r²SCAN single point, 2 runs (12 atoms): 10 s (3×3×3 k-mesh) and 27 s (5×5×5 k-mesh) on 4 vCPUs (Intel Xeon).", "r²SCAN single point with band energies (12 atoms, 3×3×3 k-mesh, bands at 77 k-points): 14 s on 16 vCPUs (Intel Xeon).", "r²SCAN single point with band energies (12 atoms, 3×3×3 k-mesh, bands at 29 k-points): 18 s on 4 vCPUs (Intel Xeon).", "r²SCAN+SOC single point with band energies (12 atoms, 3×3×3 k-mesh, with a search for the band edges over many further k-points): 23 s on 16 vCPUs (Intel Xeon).", "Together these used 18 vCPU-minutes.", "Of these, the runs added for a study of the band edges with spin–orbit coupling (methods run: r²SCAN, r²SCAN+SOC) used 14 vCPU-minutes.", "A calculation may also rest on runs that weren't added for it."]}}